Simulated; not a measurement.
{"formula": "FePS3", "space_group": "C2/m", "property": "a calculation that gave no result", "of": "the optical frequencies, with the atoms that move in each", "method": {"name": "lattice dynamics at Γ, starting from the crystal as relaxed in LAK", "program": "VASP 6.6.1", "in_general": "The harmonic frequencies at the zone centre of the primitive cell are calculated in the ground state's own method and magnetic order, for a metal or an insulator. They leave out the longitudinal shift, anharmonicity and the rest of the zone, so they can't show that a crystal is stable. Against 15 or more crystals' measurements, r²SCAN's and HSE06's highest frequency was typically 2 or 3% off, more if soft. Our DFT code gives the force constants, or VASP the forces on displaced atoms, from which our own scripts take them. The scripts impose the crystal's symmetry and the acoustic sum rule, and find the modes."}, "notes": ["Its times may leave out other runs that it had begun."], "structure": {"cell": {"a": 5.986, "b": 10.493, "c": 6.907, "beta": 106.89}, "sites": [["Fe", "4g", 0, 0.1754, 0], ["P", "4i", 0.4483, 0, 0.834], ["S", "4i", 0.2461, 0, 0.236], ["S", "8j", 0.2416, 0.3367, 0.2425]], "relaxed_in": "LAK", "starting_structure": "a measured one from the Crystallography Open Database"}, "notes_on_the_results": {"notes": ["The electrons did not reach self-consistency in VASP."]}, "run_times": {"this_calculation": ["VASP, LAK forces in one displaced cell for Γ phonons, with its SCF unconverged (40 atoms, 36 k-points, spin-polarised): 3.2 h on 16 vCPUs (AMD EPYC)."]}}